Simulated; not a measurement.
{"formula": "AuSbSe", "space_group": "Pc", "property": "spin–orbit splittings at the band edges", "method": {"name": "r²SCAN with spin–orbit coupling", "program": "dft", "known_error": "In our tests on 11 semiconductors with no atom heavier than tellurium, r²SCAN's split-off energies were typically 5% under the measured ones (in Carrier and Wei, arXiv:cond-mat/0403409), while its gaps are usually too narrow, and its spin splittings have had only one test against measurement (Sakano et al., arXiv:1205.3005)."}, "notes": ["The bands, and so the gap, were made self-consistent with spin–orbit coupling, with no atom moved.", "Coordinates of k are in the reciprocal axes of the conventional cell.", "The remaining notes are on the crystal's structure and ground state.", "Without spin–orbit coupling, a narrow gap in r²SCAN+rVV10 of a compound of Sb, Te, Hg or Tl can be too wide as well as too narrow."], "caution": "The crystal's structure or ground state is in some doubt; see the notes after the results.", "structure": {"cell": {"a": 4.513, "b": 6.054, "c": 6.16, "beta": 112.04}, "sites": [["Au", "2a", 0, 0.2484, 0], ["Sb", "2a", 0.2379, 0.1441, 0.6781], ["Se", "2a", 0.8192, 0.3596, 0.3332]], "relaxed_in": "r²SCAN+rVV10", "starting_structure": "a calculated one from the Alexandria database"}, "values": {"r²SCAN_gap_without_the_coupling_eV": 0.48, "r²SCAN_gap_with_the_coupling_eV": 0.39, "valence_top_at": "near k = (0, 0.27, 0)", "conduction_bottom_at": "near k = (0.51, 0, −0.38)", "valence_spin_splitting_meV": 170, "conduction_spin_splitting_meV": 35}, "ground_state": {"method": "r²SCAN+rVV10", "program": "dft", "energy_above_hull_meV_per_atom": 47, "magnetic_order": "none"}, "notes_on_the_results": {"notes": ["Without the coupling, neither edge is a threefold level that lies clear of the other bands, so no split-off energy is given.", "Spins at the valence edge: the band's two branches lie 173 meV apart, with their spins roughly along [1 0 1]. The edge is a valley away from the k-points at which time reversal makes them meet, so it has no linear coefficient. Of such points the band comes nearest to the edge at the zone-boundary point k = (0, 0.5, 0), 213 meV lower, near which its branches part by 2αk, with α of 0.71 eV Å along [0 1 0], 0.29 along [3 0 2], and next to nothing at right angles to both.", "Spins at the conduction edge: the band's two branches lie 35 meV apart. The edge lies 0.135 Å⁻¹ from the zone-boundary point k = (0.5, 0, −0.5), where time reversal makes them meet, and 174 meV lower than the band there. That is more than the splitting, so the edge has been moved by something else, and no linear coefficient describes it. Close to that point the band's branches part by 2αk, with α of 2.13 eV Å roughly along [1 0 1], 0.28 roughly along [3 0 −1], and next to nothing at right angles to both, which doesn't count as the edge's.", "The remaining notes are on the crystal's structure and ground state.", "Another structure of this formula, one built by analogy with a form of AuSbTe, in space group C2/c, lies 46 meV per atom below the crystal."]}, "run_times": {"this_property": ["r²SCAN single point, 2 runs (6 atoms): 8 s (60 k-points) and 18 s (240 k-points) on 4 vCPUs (AMD EPYC).", "r²SCAN single point with band energies (6 atoms, 160 k-points, bands at 250 k-points): 11 s on 16 vCPUs (AMD EPYC).", "r²SCAN single point with band energies, 2 runs (6 atoms, 160 k-points): 15 s (bands at 15 k-points) and 19 s (bands at 43 k-points) on 4 vCPUs (AMD EPYC).", "r²SCAN+SOC single point with band energies (6 atoms, 120 k-points, with a search for the band edges over many further k-points): 36 s on 16 vCPUs (AMD EPYC).", "Together these used 17 vCPU-minutes."]}}